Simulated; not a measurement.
{"series": "on several surfaces: first AlMe₃ monomer binds at X–H and loses Me as CH₄; and in this step the radical OH replaces the grafted group's Me, which leaves as a radical", "what_changes": "the surface", "about": "These values are gathered from the members' own records, and the series may have further members that aren't given here. A pair of members is compared in the methods that have both. The methods disagree on it if two put it in opposite orders, each by more than any stated margin, and it's otherwise too close to tell if one is within that margin. Signs are counted likewise. A percentage is null where the mean size is within the margin. Agreement between methods doesn't show that they're right.", "quantities": [{"quantity": "the reaction energy, in eV", "methods_and_checks": [{"for": ["hydroxylated α-Al₂O₃(0001), with 15.3 bridging OH per nm²"], "about": "Plane-wave PAW DFT on slabs in VASP 6.6.1, with no zero-point terms. A learned potential proposed the structures, r²SCAN+rVV10 converged them, and any other method is a single point on those. This sort of step hasn't been checked against measurements. Where 17 of our saddles' energies from the gas were set against experiments, mostly for small molecules on silicon and metals, r²SCAN+rVV10 was off by 0.38 eV on average (70% of their mean size), and too low in 16. On the same structures the error was 0.30 eV (55%) in rev-vdW-DF2, 0.28 eV (51%) in RPBE. These checks, and any counts of repeated searches, are from calculations in our DFT code, another code. On our DFT code's structures for 81 cases, VASP's barriers and energies differed from that code's by a mean 0.016 eV in r²SCAN+rVV10 (1.4% of their mean size), by 0.009 eV or less in HSE06-D3(BJ) and RPBE (under 1%), and by 0.031 eV in rev-vdW-DF2 (3%). In the 38 quickest of 64 cases that were repeated whole, r²SCAN+rVV10's values differed by a median 0.013 eV (1%). But three of those searches ended with another path or site, and had values up to fourfold, or 1.5 eV, apart. RPBE has no dispersion term, so can put a state that dispersion binds, as it does a large adsorbed molecule, far too high. The methods' agreement is therefore also counted without it."}, {"for": ["α-cristobalite SiO₂(101) with 4.9 single silanols per nm²"], "about": "Plane-wave PAW DFT on slabs in VASP 6.6.1, with no zero-point terms. A learned potential proposed the structures, r²SCAN+rVV10 converged them, and any other method is a single point on those. This sort of step hasn't been checked against measurements. Where 17 of our saddles' energies from the gas were set against experiments, mostly for small molecules on silicon and metals, r²SCAN+rVV10 was off by 0.38 eV on average (70% of their mean size), and too low in 16. On the same structures the error was 0.30 eV (55%) in rev-vdW-DF2, 0.28 eV (51%) in RPBE. These checks, and any counts of repeated searches, are from calculations in our DFT code, another code. On our DFT code's structures for 81 cases, VASP's barriers and energies differed from that code's by a mean 0.016 eV in r²SCAN+rVV10 (1.4% of their mean size), by 0.009 eV or less in HSE06-D3(BJ) and RPBE (under 1%), and by 0.031 eV in rev-vdW-DF2 (3%). In the 38 quickest of 64 cases that were repeated whole, r²SCAN+rVV10's values differed by a median 0.013 eV (1%). But three of those searches ended with another path or site, and had values up to fourfold, or 1.5 eV, apart. RPBE has no dispersion term, so can put a state that dispersion binds, as it does a large adsorbed molecule, far too high. The methods' agreement is therefore also counted without it. A value “on a cluster” is a hybrid's on the slab, corrected to the named method on a cluster that is cut from it, and so isn't independent of that hybrid's."}], "members": [{"member": "hydroxylated α-Al₂O₃(0001), with 15.3 bridging OH per nm²", "note": "Its own record lists a doubt.", "r²SCAN+rVV10": -2.39, "HSE06-D3(BJ)": -2.19, "rev-vdW-DF2": -2.35, "RPBE": -2.29}, {"member": "α-cristobalite SiO₂(101) with 4.9 single silanols per nm²", "note": "Its own record lists a doubt.", "r²SCAN+rVV10": -2.49, "HSE06-D3(BJ)": -2.29, "rev-vdW-DF2": -2.47, "RPBE": -2.38}], "agreement": {"margin": 0.03, "all methods but RPBE": {"on_each_member's_sign": {"agree": 2, "disagree": 0}, "on_each_pair's_order": {"agree": 1, "disagree": 0}}, "all methods": {"on_each_member's_sign": {"agree": 2, "disagree": 0}, "on_each_pair's_order": {"agree": 1, "disagree": 0}}, "HSE06-D3(BJ) against r²SCAN+rVV10": {"on_each_member's_sign": {"agree": 2, "disagree": 0}, "on_each_pair's_order": {"agree": 1, "disagree": 0}, "mean_difference": 0.2, "mean_absolute_difference_as_percent_of_the_mean_size": 8.2, "mean_absolute_difference_in_changes_between_members_as_percent_of_their_mean_size": 0.0}, "rev-vdW-DF2 against r²SCAN+rVV10": {"on_each_member's_sign": {"agree": 2, "disagree": 0}, "on_each_pair's_order": {"agree": 1, "disagree": 0}, "mean_difference": 0.03, "mean_absolute_difference_as_percent_of_the_mean_size": 1.2, "mean_absolute_difference_in_changes_between_members_as_percent_of_their_mean_size": 20.0}, "RPBE against r²SCAN+rVV10": {"on_each_member's_sign": {"agree": 2, "disagree": 0}, "on_each_pair's_order": {"agree": 1, "disagree": 0}, "mean_difference": 0.105, "mean_absolute_difference_as_percent_of_the_mean_size": 4.3, "mean_absolute_difference_in_changes_between_members_as_percent_of_their_mean_size": 10.0}}}]}